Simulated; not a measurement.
{"conductor": "RuAl (CsCl type)", "space_group": "Pm-3m (221)", "shape": "a free-standing (100) film with both faces ending in Al", "atoms_in_the_bare_cut's_repeat": "Al4Ru3", "cover_on_the_upper_face": "H", "nominal_thickness_nm_at_r²SCAN's_lattice": 1.04, "series": ["The (100) films of RuAl (CsCl type) with both faces ending in Al, with H on the upper face", "Covers on the 1.04 nm (100) film of RuAl (CsCl type) with both faces ending in Al"], "about": "The ballistic conductance counts the channels that are open along the current, with the atoms at rest. It's the most that this perfect periodic structure could pass, with ideal contacts, and isn't a resistivity: a real line conducts far less once it's longer than a mean free path, and roughness can scatter its surface's states most.", "method": "Plane-wave PAW DFT in VASP, in r²SCAN, PBEsol and RPBE, at 450 eV, with the datasets H, Al and Ru_pv, about 13 Å of vacuum and no dipole correction. The structure is r²SCAN's, and in PBEsol and RPBE it's scaled evenly to that method's own bulk volume, without being relaxed again. The self-consistent run, which gives the work function, has a Gaussian smearing of 0.06 eV, and k-points that span 60 Å or more. In its fixed potential we took the bands and their slopes at 594 k-points in r²SCAN, on a mesh that is 3 times as fine near the Fermi level. Our own script then continued each level linearly across its cell of that mesh, found the chemical potential at 300 K, and averaged the number of open channels over the electrons' energies. The bulk's values are calculated likewise, along the same direction. The nominal thickness is that of a layer that holds the conductor's atoms at the bulk's mean volume for an atom. The adsorption energy is over the bare film and half of a molecule of H2, at 0 K and with no zero-point energy, so a negative one binds. 1 fΩ m² is 10⁻¹⁵ Ω m², and one quantum is 77.5 µS.", "structure_found_by": "It's a flat cut through the crystal. It keeps r²SCAN's bulk lattice along its plane, in the shortest repeat. PBEsol relaxed all its atoms, both as cut and from a shaken start with no symmetry. The shaken one ended no lower, to within 4 meV, so r²SCAN then relaxed the other. Longer repeats and other packings weren't searched, so it needn't be the lowest form, and a real film might reconstruct or break up. One H atom in each 2 of those repeats was then set on the upper face at 6 places in turn, and the whole film was shaken and relaxed in PBEsol. Those ended up to 0.05 eV apart, and r²SCAN relaxed the lowest, in any symmetry that it nearly had and that cost it no energy. It did the same for the next that was over 0.02 eV higher, and this is the lower of the two. Other coverages, other orders and starts beneath the face weren't tried. The cover has one atom in every 2 repeats of the bare film, or 5.6 per nm². It's perfectly ordered, so it changes the bands but scatters nothing. Its atoms lie 4.2 Å apart, in rows that are 4.2 Å apart and run at 45° to [010] and 0° to [011]. r²SCAN's relaxation has 0.1 eV of smearing, and k-points that span 40 Å or more. With those it also tried a start with parallel moments and one with mixed signs. No moment of 0.1 μB stayed that lowers the cell by 3 meV, so the final runs start with no spin.", "tests": "Our sums gave free electrons' exact conductance within 1% in one, two and three dimensions, but they can miscount at a node or a small gap, usually upwards, unless the mesh there is very fine. Several metals' bulk conductances are within about 1% of those that a second code, our DFT code, gave by another method, and CoSi's and CuAl2's within 3%. A finer mesh moved most tested bulks' by at most about 1%. In seven films, of Cu, Ru, Mo, NiAl, MoP, CoSi and NbAs, a cutoff of 600 eV, 5 Å more vacuum, denser k-points or a finer mesh for the bands moved r²SCAN's conductance by at most 1.1%, its excess energy by 0.4% and its work function by 0.03 eV (0.7%). ", "lab_check": "The conductance hasn't been checked against measurements. The work functions missed our check, on 24 clean faces of ten elements, in films of 1.5 nm or more, against Derry, Kern and Worth's recommended values (as arXiv:1902.07811 quotes them). On average r²SCAN's were 0.28 eV (5.9%) off, PBEsol's 0.20 eV (4.2%) and RPBE's 0.41 eV (8.7%), mostly too low, where our mark was 5%. Their changes between faces were 38 to 43% off, against a mark of 35%, though about 89% had the right sign.", "results": {"r²SCAN": {"ballistic_conductance_along": {"[010]": {"in_quanta_of_2e2_over_h_per_nm_of_width": 10.3, "per_area_of_the_cross_section_per_fOhm_m2": 0.763, "the_bulk's_per_fOhm_m2": 1.27, "over_the_bulk's": 0.602, "over_the_bare_film's": 1.01, "quanta_with_the_chemical_potential_shifted_by_eV": {"-0.2": 11.5, "-0.1": 11.7, "+0.1": 8.95, "+0.2": 7.99}, "conductivity_over_the_bulk's_if_all_states_had_one_lifetime": 0.503}, "[011]": {"in_quanta_of_2e2_over_h_per_nm_of_width": 10.6, "per_area_of_the_cross_section_per_fOhm_m2": 0.783, "the_bulk's_per_fOhm_m2": 1.36, "over_the_bulk's": 0.575, "over_the_bare_film's": 1.05, "quanta_with_the_chemical_potential_shifted_by_eV": {"-0.2": 12.0, "-0.1": 12.0, "+0.1": 9.37, "+0.2": 8.48}, "conductivity_over_the_bulk's_if_all_states_had_one_lifetime": 0.503}}, "density_of_states_at_the_chemical_potential_per_eV_and_atom_of_the_conductor": 0.601, "the_bulk's_density_of_states": 0.773, "mean_of_the_two_faces'_work_functions_eV": 4.28, "adsorption_energy_eV_per_atom": -0.0}, "PBEsol": {"lengths_scaled_by": 0.9978, "ballistic_conductance_along": {"[010]": {"in_quanta_of_2e2_over_h_per_nm_of_width": 10.6, "per_area_of_the_cross_section_per_fOhm_m2": 0.791, "the_bulk's_per_fOhm_m2": 1.28, "over_the_bulk's": 0.617, "over_the_bare_film's": 0.978, "quanta_with_the_chemical_potential_shifted_by_eV": {"-0.2": 11.7, "-0.1": 11.9, "+0.1": 9.07, "+0.2": 7.93}, "conductivity_over_the_bulk's_if_all_states_had_one_lifetime": 0.48}, "[011]": {"in_quanta_of_2e2_over_h_per_nm_of_width": 10.9, "per_area_of_the_cross_section_per_fOhm_m2": 0.808, "the_bulk's_per_fOhm_m2": 1.37, "over_the_bulk's": 0.59, "over_the_bare_film's": 1.01, "quanta_with_the_chemical_potential_shifted_by_eV": {"-0.2": 12.1, "-0.1": 12.1, "+0.1": 9.43, "+0.2": 8.32}, "conductivity_over_the_bulk's_if_all_states_had_one_lifetime": 0.48}}, "density_of_states_at_the_chemical_potential_per_eV_and_atom_of_the_conductor": 0.661, "the_bulk's_density_of_states": 0.794, "mean_of_the_two_faces'_work_functions_eV": 4.25, "adsorption_energy_eV_per_atom": -0.04}, "RPBE": {"lengths_scaled_by": 1.0125, "ballistic_conductance_along": {"[010]": {"in_quanta_of_2e2_over_h_per_nm_of_width": 10.4, "per_area_of_the_cross_section_per_fOhm_m2": 0.76, "the_bulk's_per_fOhm_m2": 1.24, "over_the_bulk's": 0.613, "over_the_bare_film's": 0.996, "quanta_with_the_chemical_potential_shifted_by_eV": {"-0.2": 11.6, "-0.1": 11.9, "+0.1": 8.76, "+0.2": 7.7}, "conductivity_over_the_bulk's_if_all_states_had_one_lifetime": 0.487}, "[011]": {"in_quanta_of_2e2_over_h_per_nm_of_width": 10.6, "per_area_of_the_cross_section_per_fOhm_m2": 0.777, "the_bulk's_per_fOhm_m2": 1.33, "over_the_bulk's": 0.585, "over_the_bare_film's": 1.03, "quanta_with_the_chemical_potential_shifted_by_eV": {"-0.2": 12.0, "-0.1": 12.1, "+0.1": 9.12, "+0.2": 8.09}, "conductivity_over_the_bulk's_if_all_states_had_one_lifetime": 0.487}}, "density_of_states_at_the_chemical_potential_per_eV_and_atom_of_the_conductor": 0.694, "the_bulk's_density_of_states": 0.855, "mean_of_the_two_faces'_work_functions_eV": 4.16, "adsorption_energy_eV_per_atom": 0.01}}, "agreement_on_the_conductance_per_area": {"[010]": {"range_across_methods_as_percent_of_their_mean": 4, "it_is": "below the bulk's in every method"}, "[011]": {"range_across_methods_as_percent_of_their_mean": 4, "it_is": "below the bulk's in every method"}}, "inside_the_film": {"about": "In r²SCAN. The shares of the conductance along [010] weigh each state by its projections on the atoms' spheres, which favour d orbitals.", "layers": 7, "spacings_of_the_top_layers_in_the_bulk_and_here_A": [[1.492, 1.385], [1.492, 1.516], [1.492, 1.493]], "the_cover": {"atoms_per_nm2": 5.6, "height_over_the_conductor's_highest_atom_A": 1.6, "bonds_within_1.25_times_its_shortest_A": {"Al": [1.6]}, "percent_of_the_conductance": 0.3}, "percent_of_the_conductance_by_layer_from_the_top": [["Al2", 1.2], ["Ru2", 35.3], ["Al2", 1.1], ["Ru2", 42.3], ["Al2", 0.8], ["Ru2", 18.0], ["Al2", 1.0]]}, "structure_in_r²SCAN": {"repeat_A": [[2.983, 2.983, 0.0], [-2.983, 2.983, 0.0]], "currents'_directions": {"[010]": [1.0, 0.0, 0.0], "[011]": [0.707, 0.707, 0.0]}, "atoms_A": [["Al", 1.423, 1.497, 7.61], ["Ru", 2.914, 2.989, 8.84], ["Al", 1.423, 1.497, 10.402], ["Ru", 2.914, 2.989, 11.869], ["Al", 1.423, 1.497, 13.377], ["Ru", 2.914, 2.989, 14.878], ["Al", 1.423, 1.497, 16.402], ["Al", 1.423, 4.48, 7.607], ["Ru", 2.914, 5.972, 8.84], ["Al", 1.423, 4.48, 10.401], ["Ru", 2.914, 5.972, 11.869], ["Al", 1.423, 4.48, 13.346], ["Ru", 2.914, 5.972, 14.878], ["Al", 1.423, 4.48, 16.124], ["H", 1.423, 1.497, 18.005]]}, "run_times": ["r²SCAN relaxation of a bulk crystal, in VASP, 3 runs (1 to 2 atoms): 12 to 28 s each on 16 vCPUs (AMD EPYC).", "r²SCAN bands of a bulk crystal, in VASP (2 atoms): 431 s on 16 vCPUs (Intel Xeon).", "PBEsol relaxation of a bulk crystal, in VASP, 4 runs (1 to 2 atoms): 6 to 12 s each on 16 vCPUs (AMD EPYC, Intel Xeon).", "PBEsol bands of a bulk crystal, in VASP (2 atoms): 132 s on 16 vCPUs (Intel Xeon).", "RPBE relaxation of a bulk crystal, in VASP, 4 runs (1 to 2 atoms): 6 to 16 s each on 16 vCPUs (AMD EPYC).", "RPBE bands of a bulk crystal, in VASP (2 atoms): 176 s on 16 vCPUs (Intel Xeon).", "PBEsol relaxation of a film, in VASP, 10 runs (7 to 15 atoms): 62 to 1,560 s each on 16 vCPUs (AMD EPYC, Intel Xeon).", "r²SCAN relaxation of a film, in VASP, 3 runs (7 to 15 atoms): 167 to 438 s each on 16 vCPUs (AMD EPYC).", "r²SCAN single point of a film, in VASP, 7 runs (7 to 15 atoms): 101 to 649 s each on 16 vCPUs (AMD EPYC, Intel Xeon).", "r²SCAN bands of a film, in VASP, 2 runs (7 to 15 atoms): 3,374 to 4,885 s each on 16 vCPUs (AMD EPYC).", "r²SCAN single point of a bulk crystal, in VASP, 2 runs (1 to 2 atoms): 20 to 62 s each on 16 vCPUs (AMD EPYC, Intel Xeon).", "PBEsol bands of a film, in VASP, 2 runs (7 to 15 atoms): 835 to 3,779 s each on 16 vCPUs (AMD EPYC).", "PBEsol single point of a bulk crystal, in VASP, 2 runs (1 to 2 atoms): 5 to 20 s each on 16 vCPUs (AMD EPYC).", "RPBE bands of a film, in VASP, 2 runs (7 to 15 atoms): 711 to 3,811 s each on 16 vCPUs (AMD EPYC, Intel Xeon).", "RPBE single point of a bulk crystal, in VASP, 2 runs (1 to 2 atoms): 37 to 64 s each on 16 vCPUs (AMD EPYC).", "r²SCAN relaxation of a molecule, in VASP, 2 runs (2 atoms): 26 to 31 s each on 16 vCPUs (AMD EPYC).", "r²SCAN single point of a molecule, in VASP (2 atoms): 12 s on 16 vCPUs (AMD EPYC).", "PBEsol single point of a film, in VASP (7 atoms): 98 s on 16 vCPUs (Intel Xeon).", "PBEsol relaxation of a molecule, in VASP, 2 runs (2 atoms): 6 to 11 s each on 16 vCPUs (AMD EPYC, Intel Xeon).", "PBEsol single point of a molecule, in VASP (2 atoms): 7 s on 16 vCPUs (AMD EPYC).", "RPBE single point of a film, in VASP (7 atoms): 89 s on 16 vCPUs (AMD EPYC).", "RPBE relaxation of a molecule, in VASP, 2 runs (2 atoms): 6 to 25 s each on 16 vCPUs (AMD EPYC).", "RPBE single point of a molecule, in VASP (2 atoms): 8 s on 16 vCPUs (AMD EPYC)."]}